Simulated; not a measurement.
{"formula": "C30H28B2N2O4", "space_group": "P-1", "property": "Bader charges", "method": {"name": "r²SCAN+rVV10, with Bader's analysis of the density", "program": "our DFT code", "known_error": "In our tests on over 100 crystals, our DFT code's and VASP's mean charges of an element differed by 0.01 e in the median, and by about 0.3 e at most, in perchlorates, where our DFT code's match a calculation with all the electrons."}, "notes": ["Sites are numbered by element in the order of the structure's list, and are given only where an element's atoms differ by 0.05 e or more.", "A Bader charge is not an oxidation state: in a salt it's usually smaller, and in an alloy it also counts how the atoms share the space.", "Our own script averages the atoms' charges, and gives any maximum of the density on a bond between two like atoms of a non-metal or metalloid to those atoms.", "The remaining notes are on the crystal's structure and ground state.", "In a crystal of molecules, the gap in r²SCAN+rVV10 was typically 35 to 45% narrower than by G₀W₀ in our tests."], "structure": {"cell": {"a": 7.577, "b": 9.02, "c": 10.26, "alpha": 112.48, "beta": 98.6, "gamma": 109.09}, "sites": [["C", "2i", 0.0143, 0.3146, 0.3127], ["C", "2i", 0.0479, 0.852, 0.8068], ["C", "2i", 0.0674, 0.0545, 0.187], ["C", "2i", 0.1622, 0.8684, 0.4368], ["C", "2i", 0.1923, 0.3868, 0.4236], ["C", "2i", 0.2087, 0.677, 0.2244], ["C", "2i", 0.2287, 0.4544, 0.0029], ["C", "2i", 0.2448, 0.122, 0.2985], ["C", "2i", 0.2686, 0.631, 0.0952], ["C", "2i", 0.2766, 0.4097, 0.8731], ["C", "2i", 0.3046, 0.2902, 0.4166], ["C", "2i", 0.3219, 0.9809, 0.5867], ["C", "2i", 0.3579, 0.7647, 0.0557], ["C", "2i", 0.3685, 0.5434, 0.836], ["C", "2i", 0.4092, 0.7185, 0.9248], ["H", "2i", 0.018, 0.9254, 0.0926], ["H", "2i", 0.0768, 0.6134, 0.6812], ["H", "2i", 0.0676, 0.9352, 0.4269], ["H", "2i", 0.0726, 0.7407, 0.4288], ["H", "2i", 0.129, 0.5719, 0.2492], ["H", "2i", 0.1862, 0.9092, 0.8941], ["H", "2i", 0.1607, 0.3553, 0.0371], ["H", "2i", 0.2438, 0.5187, 0.5149], ["H", "2i", 0.2479, 0.2738, 0.8026], ["H", "2i", 0.2489, 0.9944, 0.6725], ["H", "2i", 0.4106, 0.5097, 0.7356], ["H", "2i", 0.4043, 0.1127, 0.5982], ["H", "2i", 0.4425, 0.3462, 0.5039], ["H", "2i", 0.4788, 0.821, 0.8947], ["B", "2i", 0.3658, 0.0036, 0.2899], ["O", "2i", 0.387, 0.9298, 0.1376], ["O", "2i", 0.4454, 0.8957, 0.5974], ["N", "2i", 0.2405, 0.8378, 0.3118]], "relaxed_in": "r²SCAN+rVV10", "starting_structure": "a measured one from the Crystallography Open Database"}, "values": {"mean_charges_e": {"C": 0.08, "H": 0.05, "B": 2.29, "O": -1.36, "N": -1.46}, "charges_of_unlike_sites_e": {"C1": -0.07, "C2": -0.06, "C3": -0.08, "C4": 0.35, "C5": -0.07, "C6": 0.65, "C7": -0.04, "C8": -0.55, "C9": 0.0, "C10": -0.01, "C11": -0.07, "C12": 0.54, "C13": 0.64, "C14": -0.05, "C15": -0.03, "H1": 0.03, "H2": 0.04, "H3": 0.04, "H4": 0.04, "H5": 0.1, "H6": 0.06, "H7": 0.06, "H8": 0.05, "H9": 0.05, "H10": 0.02, "H11": 0.06, "H12": 0.03, "H13": 0.04, "H14": 0.11}, "mean_basin_volumes_Å3": {"C": 10.4, "H": 6.5, "B": 1.5, "O": 14.2, "N": 11.2}}, "ground_state": {"method": "r²SCAN+rVV10", "program": "our DFT code", "energy_above_hull_meV_per_atom": 200, "magnetic_order": "none"}, "run_times": {"this_property": ["Our DFT code, r²SCAN+rVV10 single point with Bader charges (66 atoms, 80 k-points): 1.8 min on 16 vCPUs (Intel Xeon)."]}}